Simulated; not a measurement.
{"formula": "Pb2USe4", "space_group": "Pbam", "property": "orbital make-up of the electronic states", "method": {"name": "r²SCAN+rVV10, with Löwdin's projections of the states", "program": "our DFT code", "known_error": "In our tests on 61 crystals, our DFT code and VASP agreed within 0.05 eV on a centre and 1 point on a share nine times in ten, but another choice of orbitals often changes a share by 10 to 60% of itself, and typically moves a centre by 0.1 eV, or by 0.3 for an early metal's d and 0.7 for a metal's p."}, "notes": ["Our DFT code projects the states on free atoms' orbitals, made orthogonal by Löwdin's method, and our own script averages over energy, so counts and shares are approximate.", "A shell's centre is the mean energy of the middle 80% of its filled states, over all its element's atoms, and its marks are the means around their 10% and 90% points. Its count includes its share of the bonds, so a formally empty shell has one too.", "Energies are from the valence-band top, and states are counted down to −12 eV, or −17 for Pb 6s, Pb 6p, U 6d and Se 4p. A shell may have gaps between its marks, so its centre is a mean and needn't be a level. Weight in a distant band can pull a mark far out, and the centre too.", "In reality the 5f states of U are much changed by spin–orbit coupling and by correlation, which are left out, so their figures are only a rough guide.", "The shares of the highest filled and the lowest empty state are means over any states that are degenerate with them. Those within 0.3 eV can differ, since a flatter band nearby can outweigh that state.", "The rest of the states lies in shells that aren't named, such as most elements' outer s, or in no orbital, as between the atoms. Most metals' empty p shells aren't projected on, so their neighbours' counts and shares take in part of that weight.", "The d shell of U is wide enough to take in part of the neighbours' states, so its weight in the filled states can be too high.", "These states are calculated without spin–orbit coupling, which would split Pb 6p and Se 4p.", "The remaining notes are on the crystal's structure and ground state.", "A partly filled 5f shell has several states in r²SCAN, and a calculation can end in one that is up to 0.1 eV per atom above the lowest, with another gap and another ranking of the magnetic orders.", "The ground state's moments on uranium are the spins alone, without the orbital moments that spin–orbit coupling brings. The real moments on uranium, and their order, may be quite different, or they may vanish.", "r²SCAN puts the filled 5f levels of uranium too high and the empty ones too low, so the real gap may be much wider than r²SCAN's.", "With spin–orbit coupling a gap in r²SCAN+rVV10 is usually too narrow, so it needn't be nearer the real one than the gap without.", "r²SCAN+rVV10 can choose the wrong magnetic order, or give one to a crystal that really has none."], "structure": {"cell": {"a": 7.629, "b": 12.951, "c": 4.26}, "sites": [["Pb", "4g", 0.1254, 0.332, 0], ["U", "2b", 0, 0, 0.5], ["Se", "4g", 0.2406, 0.0435, 0], ["Se", "4h", 0.1191, 0.7946, 0.5]], "relaxed_in": "r²SCAN+rVV10", "starting_structure": "a calculated one from the Alexandria database"}, "values": {"filled_shells": {"Pb 6s": {"electrons_per_atom": 1.9, "centre_eV": -7.73, "lower_mark_eV": -9.9, "upper_mark_eV": -2.0}, "Pb 6p": {"electrons_per_atom": 1.6, "centre_eV": null, "lower_mark_eV": null, "upper_mark_eV": -1.9}, "U 6d": {"electrons_per_atom": 2.3, "centre_eV": null, "lower_mark_eV": null, "upper_mark_eV": -1.8}, "U 5f": {"electrons_per_atom": 2.9, "centre_eV": -0.81, "lower_mark_eV": -2.2, "upper_mark_eV": -0.2}, "Se 4p": {"electrons_per_atom": 4.5, "centre_eV": -2.62, "lower_mark_eV": -4.5, "upper_mark_eV": -1.4}}, "shares_within_0.3_eV_of_the_valence_band_top_percent": {"U 5f": 84, "Se 4p": 11, "U 6d": 3, "Pb 6p": 2, "the rest": 1}, "shares_within_0.3_eV_of_the_conduction_band_bottom_percent": {"U 5f": 83, "Se 4p": 11, "Pb 6p": 4, "U 6d": 1, "the rest": 2}, "shares_of_the_highest_filled_state_percent": {"U 5f": 81, "Se 4p": 19, "the rest": 1}, "shares_of_the_lowest_empty_state_percent": {"U 5f": 88, "Se 4p": 7, "Pb 6p": 2, "the rest": 2}, "other_spins_edge_below_the_valence_band_top_eV": 0.7, "other_spins_edge_above_the_conduction_band_bottom_eV": 0.51, "top_and_bottom_have_opposite_spins": false}, "ground_state": {"method": "r²SCAN+rVV10", "program": "our DFT code", "energy_above_hull_meV_per_atom": 28, "magnetic_order": "ferromagnetic"}, "notes_on_the_results": {"notes": ["Part of Pb 6p lies far down, among the s bands, which pull its lower mark down to −12.0 eV, and can pull its centre too, which comes out at −4.10 eV, so neither is given as a value.", "Part of U 6d lies far down, among the s bands, which pull its lower mark down to −12.9 eV, and can pull its centre too, which comes out at −4.39 eV, so neither is given as a value."]}, "run_times": {"this_property": ["Our DFT code, r²SCAN+rVV10 single point with density of states (14 atoms, 84 k-points, 520-point k-mesh for the density of states, spin-polarised): 12 min on 16 vCPUs (Intel Xeon)."]}}